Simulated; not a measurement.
{"material": "amorphous SiO₂/largely crystalline HfO₂ with an oxide layer of Dy, at 3.6×10¹⁴ cations/cm²", "family": "thinner and thicker dipole layers between amorphous silica and largely crystalline hafnia", "design": {"dopant": "Dy", "codopant": null, "share": 50, "cations": 4}, "added_cations_1e14_per_cm2": {"Dy": 3.63}, "method": "Learned potentials made this structure. NEP89 quenched the two films, and PET-MAD relaxed them, and then, with every mass set to 25 u, melted the middle of the stack at 5000 K, held it at 3200 K for 4.5 ps, cooled it to 1400 K in 9 ps and then to 100 K, and relaxed it. r²SCAN in our DFT code at 500 eV (PAW, Γ point, dipole correction) then relaxed it for up to 12 steps, towards 0.12 eV/Å. Atoms tagged 0 stayed where the potentials put them, and those tagged 2 moved as one body. The undoped stacks' and crystalline oxides' values were calculated beforehand in our DFT code, with the same PAW files. A threshold shift is the vacuum step of a blank, which is the same stack with a layer of HfO₂, less this stack's. The learned potential is poor for open 4f shells, so it melted Y in place of Dy, and only the DFT relaxation tells the two apart. There Dy is trivalent, with its 4f electrons held in the core, so their levels are left out of the gap. The blank's layer has as many cations as this one. What HSE06 adds to the blank is taken from a blank with eight. No cell was tested for whether bonds still join the silica to the hafnia.", "check_against_measurements": "At this dose the method failed its check. With La, Al and Y, mean shifts from the blank were 0.165 V off, where predicting no shift gives 0.166, though the three came out in the measured order. From the stack with no layer, which wasn't the check's zero, they were 0.05 V off. The measured values were interpolated or scaled from other doses, and the other elements and quantities are unchecked at this one. Measured with Dy alone, in other stacks: about −0.25 V from a 1 nm cap, of which an unknown share reached the interface (Van Elshocht et al., Journal of Vacuum Science and Technology B 27, 209, 2009).", "limits": "There is no silicon channel, gate metal or fixed charge, and the layer was put at the interface by hand. The potentials have no explicit long-range electrostatics. PET-MAD's energies favour large dipoles more than r²SCAN's do, so it probably exaggerates differences between layers. The slab's free faces can set its gap. The melt's height is fixed by an assumed volume for each oxide, which the added thickness mostly repeats.", "note": "This is one small glass. Its step scatters from glass to glass by 0.6 to 1.2 V, depending on the layer, so only the mean of many is a prediction. A state's shares are as our DFT code divides it among the atoms, and another division would give other shares.", "caution": "Some of these results are doubtful; see the notes after them.", "zero_of_the_shifts": "The blank only adds HfO₂ to HfO₂, which should shift nothing, yet its vacuum step lies 0.21 ± 0.05 V from that of the stack with no layer, for an unknown cause. So the zero of these shifts is unsure by about that much, and those from the blank were mostly more negative than the measured ones. This layer's mean shift is negative from the blank and positive from the stack with no layer, so the calculation doesn't show which way it moves a threshold.", "threshold_shift_of_all_cells_V": {"mean": -0.096, "standard_error": 0.072, "cells": 127, "mean_from_the_stack_with_no_layer": 0.116}, "r2SCAN": {"vacuum_step_hafnia_less_silica_eV": -0.951, "slab_gap_eV": 4.298, "highest_filled_state_shares": {"O": 0.93, "Si": 0.0, "Hf": 0.04, "Dy": 0.03}, "lowest_empty_state_shares": {"O": 0.39, "Si": 0.0, "Hf": 0.6, "Dy": 0.0}, "threshold_shift_V": -0.048, "largest_force_left_eV_per_angstrom": 0.076, "dopants": {"Dy": {"effective_coordination_number": 4.79, "oxygen_bond_angstrom": 2.25, "share_of_its_oxygens_on_Si": 0.41, "share_of_its_oxygens_on_Hf": 0.71}}, "Si_O_Si_bridges": 44, "oxygens_on_one_Si": 8, "O_O_bonds": 0}, "structure_from_the_learned_potentials": {"cell_angstrom": [10.5, 10.5, 28.0], "elements": "O O Si O O O O Si Si O O Si O O O Si O O Si Si Si O O Si O O O Si O O Si Si O O O O O Si Si O O O Si Si O O Si O O Si O O O O O O O O O Si O Si Si O O O O Si Si O O Si O Hf O Hf O Hf Hf O O Hf Hf O O O O Hf O O O O O O O Hf O Hf O Hf O Hf O O Hf O O Hf O O O Hf O Hf O O O O O Hf O O O Hf O O O O Hf Hf O Hf Hf Hf O O O Hf O O O O O Hf O Dy O O O Dy Dy Dy O O", "tags": "0111010001010011100100100000110011000100101011101110101000011010111101111122111211212222112221121111121221112222222211111211121212211212222112221111111111", "positions_angstrom": [[2.293, 9.936, 7.436], [7.874, 0.64, 10.185], [7.411, 7.357, 12.281], [2.396, 5.997, 10.697], [10.026, 10.475, 7.641], [0.119, 5.613, 12.144], [7.614, 9.796, 6.332], [3.198, 8.731, 6.842], [0.568, 2.601, 8.909], [5.592, 0.253, 13.727], [9.346, 1.275, 5.544], [5.562, 9.671, 12.542], [1.461, 1.271, 8.917], [9.196, 4.045, 5.676], [5.694, 3.362, 12.834], [6.75, 5.92, 9.98], [8.915, 7.63, 11.71], [6.15, 9.936, 8.488], [1.002, 10.329, 8.336], [1.904, 0.068, 13.611], [3.392, 6.002, 7.718], [3.493, 7.612, 7.995], [8.131, 4.8, 16.849], [0.441, 7.893, 6.042], [5.853, 1.203, 6.526], [0.282, 7.858, 7.683], [1.754, 5.787, 7.784], [6.083, 5.442, 6.984], [8.327, 5.459, 10.332], [5.56, 10.419, 11.049], [0.398, 6.431, 8.494], [9.341, 2.633, 6.465], [5.89, 4.741, 10.631], [3.607, 3.846, 11.265], [2.081, 8.043, 5.77], [0.166, 2.857, 7.367], [4.703, 9.292, 6.36], [2.838, 4.554, 10.024], [6.062, 10.117, 6.872], [10.09, 9.16, 5.46], [4.759, 5.828, 12.828], [6.029, 2.026, 8.987], [3.985, 7.106, 13.509], [9.2, 10.286, 6.236], [0.911, 9.419, 9.665], [1.483, 3.779, 9.567], [0.773, 9.556, 11.244], [9.614, 5.577, 7.898], [9.875, 10.403, 11.595], [4.976, 4.475, 11.942], [9.888, 2.287, 10.022], [6.267, 6.156, 8.426], [7.524, 6.0, 13.134], [4.55, 5.86, 6.517], [1.913, 10.412, 11.994], [10.116, 6.56, 5.53], [7.469, 5.895, 6.21], [5.995, 3.833, 6.987], [8.076, 2.392, 7.445], [6.338, 0.52, 9.714], [4.463, 8.457, 12.653], [9.087, 5.544, 6.321], [9.074, 1.298, 11.039], [3.85, 4.76, 8.688], [0.969, 8.093, 11.869], [2.433, 6.612, 13.275], [6.518, 7.245, 10.891], [1.505, 6.568, 11.968], [6.465, 2.39, 7.47], [8.614, 2.0, 12.423], [0.081, 6.722, 9.98], [9.518, 6.271, 11.098], [6.178, 7.26, 18.318], [1.188, 2.554, 14.796], [4.621, 0.586, 20.53], [8.113, 1.847, 22.109], [4.184, 7.397, 15.097], [1.166, 6.125, 18.274], [2.933, 3.456, 17.238], [6.359, 2.998, 22.538], [2.935, 3.492, 15.196], [8.311, 0.615, 18.383], [9.859, 4.433, 21.007], [1.22, 2.02, 16.634], [4.62, 5.835, 20.525], [9.866, 0.557, 22.483], [1.11, 0.591, 20.526], [4.615, 7.095, 22.106], [4.336, 9.683, 16.837], [8.242, 10.214, 16.542], [9.869, 8.248, 22.536], [8.116, 8.563, 20.723], [4.618, 8.562, 20.718], [6.381, 10.218, 18.68], [9.949, 7.176, 18.497], [4.614, 1.848, 22.109], [7.792, 2.372, 17.662], [4.608, 6.044, 18.485], [9.814, 3.325, 15.048], [6.38, 3.62, 17.055], [6.684, 3.141, 15.163], [1.111, 1.848, 22.108], [1.032, 7.247, 16.493], [1.11, 3.315, 20.716], [1.112, 7.098, 22.103], [4.86, 2.101, 16.993], [1.087, 4.505, 17.069], [9.735, 3.466, 17.232], [6.37, 0.557, 22.481], [4.613, 3.309, 20.714], [2.862, 5.806, 22.468], [9.866, 9.685, 21.01], [8.109, 5.841, 20.526], [2.862, 4.428, 21.004], [8.11, 3.314, 20.718], [1.104, 5.838, 20.523], [1.186, 9.793, 16.871], [2.874, 4.735, 18.905], [4.607, 4.742, 16.957], [9.937, 8.546, 16.77], [3.034, 7.185, 17.997], [2.863, 8.245, 22.534], [2.845, 1.897, 18.548], [4.41, 0.527, 18.357], [9.762, 4.689, 18.864], [6.364, 5.806, 22.482], [2.829, 9.917, 18.964], [6.363, 8.247, 22.54], [2.711, 8.46, 16.234], [6.369, 9.681, 21.012], [8.121, 0.59, 20.528], [1.169, 0.633, 18.356], [8.133, 6.181, 18.346], [6.362, 4.432, 21.009], [10.019, 1.871, 18.484], [9.861, 2.999, 22.536], [2.863, 0.556, 22.477], [8.115, 7.095, 22.11], [2.862, 2.997, 22.534], [9.706, 8.733, 14.807], [9.88, 9.844, 18.792], [1.115, 8.565, 20.712], [9.86, 5.807, 22.478], [2.866, 9.681, 21.009], [8.152, 7.521, 16.796], [4.779, 2.159, 14.456], [7.016, 8.847, 12.901], [6.391, 4.7, 18.888], [2.773, 1.4, 13.886], [7.929, 3.86, 13.615], [8.88, 10.333, 13.973], [6.416, 8.803, 16.785], [0.436, 0.731, 14.078], [2.35, 9.302, 14.448]]}, "structure_after_r2SCAN": {"cell_angstrom": [10.5, 10.5, 28.0], "elements": "O O Si O O O O Si Si O O Si O O O Si O O Si Si Si O O Si O O O Si O O Si Si O O O O O Si Si O O O Si Si O O Si O O Si O O O O O O O O O Si O Si Si O O O O Si Si O O Si O Hf O Hf O Hf Hf O O Hf Hf O O O O Hf O O O O O O O Hf O Hf O Hf O Hf O O Hf O O Hf O O O Hf O Hf O O O O O Hf O O O Hf O O O O Hf Hf O Hf Hf Hf O O O Hf O O O O O Hf O Dy O O O Dy Dy Dy O O", "tags": "0111010001010011100100100000110011000100101011101110101000011010111101111122111211212222112221121111121221112222222211111211121212211212222112221111111111", "positions_angstrom": [[2.293, 9.936, 7.436], [7.891, 0.614, 10.097], [7.476, 7.495, 12.204], [2.415, 6.024, 10.703], [10.026, 10.475, 7.641], [0.147, 5.692, 12.175], [7.614, 9.796, 6.332], [3.198, 8.731, 6.842], [0.568, 2.601, 8.909], [5.628, 0.253, 13.749], [9.346, 1.275, 5.544], [5.595, 9.732, 12.504], [1.461, 1.271, 8.917], [9.196, 4.045, 5.676], [5.743, 3.414, 12.724], [6.773, 5.981, 9.976], [8.97, 7.73, 11.608], [6.15, 9.936, 8.488], [1.002, 10.329, 8.336], [1.932, 0.279, 13.389], [3.392, 6.002, 7.718], [3.493, 7.612, 7.995], [8.13, 5.122, 16.459], [0.441, 7.893, 6.042], [5.853, 1.203, 6.526], [0.282, 7.858, 7.683], [1.754, 5.787, 7.784], [6.083, 5.442, 6.984], [8.338, 5.481, 10.378], [5.564, 10.517, 11.045], [0.398, 6.431, 8.494], [9.341, 2.633, 6.465], [5.861, 4.84, 10.603], [3.6, 3.881, 11.273], [2.081, 8.043, 5.77], [0.166, 2.857, 7.367], [4.703, 9.292, 6.36], [2.832, 4.574, 10.027], [6.062, 10.117, 6.872], [10.09, 9.16, 5.46], [4.786, 5.877, 12.828], [6.029, 2.026, 8.987], [4.045, 7.2, 13.459], [9.2, 10.286, 6.236], [0.884, 9.38, 9.616], [1.484, 3.781, 9.576], [0.76, 9.592, 11.185], [9.614, 5.577, 7.898], [9.875, 10.451, 11.513], [4.97, 4.541, 11.914], [9.864, 2.327, 9.974], [6.267, 6.156, 8.426], [7.568, 6.151, 13.067], [4.55, 5.86, 6.517], [1.917, 10.53, 11.788], [10.116, 6.56, 5.53], [7.469, 5.895, 6.21], [5.995, 3.833, 6.987], [8.076, 2.392, 7.445], [6.339, 0.535, 9.692], [4.526, 8.498, 12.538], [9.087, 5.544, 6.321], [9.06, 1.307, 10.953], [3.85, 4.76, 8.688], [1.014, 8.156, 11.841], [2.486, 6.713, 13.269], [6.572, 7.348, 10.821], [1.543, 6.64, 11.973], [6.465, 2.39, 7.47], [8.572, 2.04, 12.306], [0.12, 6.697, 9.982], [9.544, 6.32, 11.107], [6.151, 7.599, 17.876], [1.257, 2.824, 14.446], [4.63, 0.936, 20.151], [8.122, 2.198, 21.73], [4.292, 7.634, 15.01], [1.152, 6.405, 17.929], [2.951, 3.757, 16.89], [6.368, 3.349, 22.159], [3.008, 3.732, 14.847], [8.298, 0.925, 18.007], [9.868, 4.784, 20.628], [1.315, 2.305, 16.282], [4.63, 6.186, 20.146], [9.875, 0.907, 22.104], [1.119, 0.941, 20.147], [4.624, 7.445, 21.727], [4.341, 10.075, 16.468], [8.23, 10.584, 16.125], [9.878, 8.599, 22.157], [8.126, 8.914, 20.344], [4.627, 8.913, 20.339], [6.392, 10.515, 18.295], [9.939, 7.482, 18.154], [4.623, 2.198, 21.73], [7.746, 2.739, 17.511], [4.614, 6.369, 18.099], [9.837, 3.536, 14.735], [6.404, 3.944, 16.725], [6.816, 3.176, 14.951], [1.12, 2.198, 21.729], [1.062, 7.545, 16.192], [1.119, 3.665, 20.337], [1.122, 7.449, 21.724], [4.866, 2.423, 16.687], [1.091, 4.794, 16.69], [9.733, 3.788, 16.874], [6.379, 0.908, 22.102], [4.622, 3.66, 20.335], [2.872, 6.156, 22.089], [9.875, 10.036, 20.631], [8.118, 6.191, 20.147], [2.871, 4.779, 20.625], [8.12, 3.664, 20.339], [1.114, 6.189, 20.144], [1.189, 10.106, 16.526], [2.878, 5.052, 18.527], [4.626, 5.039, 16.593], [9.975, 8.825, 16.449], [3.016, 7.514, 17.744], [2.872, 8.596, 22.155], [2.86, 2.226, 18.232], [4.432, 0.86, 18.018], [9.783, 5.019, 18.485], [6.373, 6.156, 22.103], [2.842, 10.233, 18.576], [6.372, 8.598, 22.161], [2.733, 8.794, 16.033], [6.378, 10.031, 20.633], [8.13, 0.94, 20.148], [1.187, 0.967, 17.986], [8.111, 6.524, 17.96], [6.371, 4.783, 20.63], [10.024, 2.172, 18.051], [9.87, 3.35, 22.157], [2.872, 0.907, 22.098], [8.124, 7.446, 21.731], [2.871, 3.348, 22.155], [9.788, 8.999, 14.503], [9.881, 10.174, 18.419], [1.125, 8.916, 20.333], [9.869, 6.157, 22.099], [2.876, 10.032, 20.63], [8.156, 7.873, 16.443], [4.831, 2.228, 14.327], [7.075, 8.97, 12.819], [6.404, 5.068, 18.521], [2.827, 1.602, 13.604], [7.978, 3.984, 13.408], [8.856, 10.665, 13.892], [6.38, 9.122, 16.31], [0.485, 0.979, 13.843], [2.416, 9.509, 14.196]]}, "notes_on_the_results": {"known_limit": "Where our DFT code holds a lanthanide's 4f shell in the core, it uses pslibrary's PAW files with an added f projector. That projector was set by agreement with VASP, so a repeat in VASP isn't wholly independent. "}, "run_times": ["melt and quench of 2 cells with the learned potential PET-MAD, 64 runs (154 atoms): 2,453 to 8,651 s each on 4 vCPUs (AMD EPYC, Intel Xeon).", "r²SCAN relaxation in our DFT code, 128 runs (154 atoms): 119 to 1,497 s each on 16 vCPUs (AMD EPYC, Intel Xeon).", "HSE06 single point in our DFT code, 4 runs (154 atoms): 420 to 805 s each on 16 vCPUs (AMD EPYC, Intel Xeon)."]}